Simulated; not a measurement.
{"formula": "CsB9H14", "space_group": "P-1", "property": "surface energy and band edges", "of": {"face": "(1 0 0)", "termination": "H (out of CsH), with half a plane of H at 0.27 Å, half a plane of H at 0.63 Å, Cs (out of CsH) at 0.94 Å and B at 1.07 Å beneath it as cut"}, "method": {"name": "r²SCAN on a slab, with HSE06 for the band edges that are marked so", "program": "dft", "known_error": "In our tests on ten faces, ionisation energies were on average 0.4 eV off in HSE06 and 0.8 in r²SCAN, and up to 1.1 and 1.7 too low (MgO), and seven faces' affinities 0.3 and 0.4 eV off on average, and up to 0.9 and 1.2; the surface energy is untested."}, "notes": ["The band edges are the crystal's own, and leave out the face's states in the gap.", "The cut isn't flat, but goes round some atoms.", "The cut breaks 7.0 Cs–H (2.87 to 3.20 Å) bonds per nm², besides 4.6 Cs–H (3.33 to 3.43 Å) contacts, for the two new faces together.", "The slab is bare and stoichiometric. A learned potential (PET-OMat) chose its cut and starting positions, from which r²SCAN relaxed it, with its middle held. A reconstruction may have been missed.", "The remaining notes are on the crystal's structure and ground state.", "The gap in r²SCAN is typically 20 to 30% too narrow, by our tests."], "caution": "Some of these results are doubtful; see the notes after them.", "values": {"surface_energy_J_per_m2": 0.12, "ionisation_energy_eV": 5.81, "electron_affinity_eV": 1.75, "ionisation_energy_hse06_eV": 6.18, "electron_affinity_hse06_eV": 1.46, "gap_at_face_eV": 3.79, "filled_surface_states_above_valence_top_eV": 0.27, "tensile_surface_stress_averaged_over_directions_N_per_m": 0.1, "outer_atoms_move_out_from_slab_middle_A": {"H": 0.07}}, "structure": {"cell": {"a": 5.717, "b": 8.786, "c": 9.808, "alpha": 87.53, "beta": 83.55, "gamma": 81.73}, "sites": [["Cs", "2i", 0.0887, 0.2814, 0.2844], ["B", "2i", 0.1127, 0.1405, 0.7712], ["B", "2i", 0.1391, 0.3148, 0.8521], ["B", "2i", 0.177, 0.3044, 0.6691], ["B", "2i", 0.2571, 0.1292, 0.9183], ["B", "2i", 0.2838, 0.1142, 0.6148], ["B", "2i", 0.3508, 0.9951, 0.7698], ["B", "2i", 0.3819, 0.3851, 0.7531], ["B", "2i", 0.4062, 0.296, 0.9179], ["B", "2i", 0.4655, 0.2757, 0.5813], ["H", "2i", 0.0305, 0.6058, 0.0946], ["H", "2i", 0.0782, 0.9013, 0.2215], ["H", "2i", 0.1806, 0.0809, 1.0268], ["H", "2i", 0.0342, 0.3855, 0.6084], ["H", "2i", 0.199, 0.0683, 0.5213], ["H", "2i", 0.2959, 0.8679, 0.785], ["H", "2i", 0.3385, 0.7318, 0.3821], ["H", "2i", 0.4505, 0.3592, 0.0145], ["H", "2i", 0.4166, 0.5158, 0.7409], ["H", "2i", 0.4303, 0.688, 0.1827], ["H", "2i", 0.4604, 0.3369, 0.4699], ["H", "2i", 0.4401, 0.0028, 0.2321], ["H", "2i", 0.5081, 0.1192, 0.5806], ["H", "2i", 0.482, 0.1473, 0.9281]], "relaxed_in": "r²SCAN", "starting_structure": "a measured one from the Crystallography Open Database", "slab": {"atoms": 144, "thickness_A": 16.9, "surface_cell": {"a": 8.79, "b": 9.81, "gamma": 87.5}}}, "ground_state": {"method": "r²SCAN", "program": "dft", "energy_above_hull_meV_per_atom": 71, "magnetic_order": "none"}, "notes_on_the_results": {"notes": ["The face is weakly bound and r²SCAN lacks long-range dispersion forces, so its surface energy may be too low.", "Another cut of this face gives 0.059 J/m²."]}, "run_times": {"this_property": ["The learned potential PET-OMat, first guess at the structure, which DFT may not use (48 atoms): 14 s on 4 vCPUs (AMD EPYC).", "The learned potential PET-OMat, screening and relaxations of candidate slabs, 4 runs: from 3.0 min (at most 128 atoms, 1 face) to 10 min (at most 200 atoms, 8 faces) on 16 vCPUs, summing to 23 min.", "r²SCAN relaxation in a fixed cell, 7 runs (cell with vacuum): from 39 s (96 atoms, 4 k-points, 8 steps) to 85 s (144 atoms, 4 k-points, 7 steps) on 16 vCPUs (Intel Xeon), summing to 6.8 min.", "r²SCAN single point, 13 runs: from 8 s (48 atoms, 45 k-points) to 46 s (144 atoms, 12 k-points, cell with vacuum) on 16 vCPUs, summing to 5.2 min.", "r²SCAN single point with band energies, 5 runs: from 7 s (48 atoms, 12 k-points, bands at 1 k-point) to 91 s (144 atoms, 12 k-points, bands at 22 k-points, cell with vacuum) on 16 vCPUs (Intel Xeon), summing to 4.8 min.", "HSE06 single point with band energies (48 atoms, 12 k-points, bands at 3 k-points): 26 s on 16 vCPUs (Intel Xeon).", "HSE06 single point, 3 runs (96 atoms, cell with vacuum): from 94 s (4 k-points) to 2.0 min (6 k-points) on 16 vCPUs (Intel Xeon), summing to 5.3 min.", "Together these used 12 vCPU-hours.", "These runs were for 4 cuts of its faces together."]}}